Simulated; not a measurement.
{"formula": "Sc3CuIn3Si2", "space_group": "P-62m", "property": "Bader charges", "method": {"name": "r²SCAN, with Bader's analysis of the density", "program": "our DFT code", "known_error": "In our tests on over 100 crystals, our DFT code's and VASP's mean charges of an element differed by 0.01 e in the median, and by about 0.3 e at most, in perchlorates, where our DFT code's match a calculation with all the electrons."}, "notes": ["A Bader charge is not an oxidation state: in a salt it's usually smaller, and in an alloy it also counts how the atoms share the space.", "Our own script averages the atoms' charges, and gives any maximum of the density on a bond between two like atoms of a non-metal or metalloid to those atoms.", "Electrons between the atoms, as in an electride, count as an atom's unless the density has a maximum there."], "structure": {"cell": {"a": 7.065, "c": 3.989}, "sites": [["Sc", "3f", 0.4045, 0, 0], ["Cu", "1a", 0, 0, 0], ["In", "3g", 0.7485, 0, 0.5], ["Si", "2d", "1/3", "2/3", 0.5]], "relaxed_in": "r²SCAN", "starting_structure": "a calculated one from the Alexandria database"}, "values": {"mean_charges_e": {"Sc": 1.49, "Cu": -0.76, "In": -0.25, "Si": -1.47}, "mean_basin_volumes_Å3": {"Sc": 12.3, "Cu": 16.9, "In": 22.4, "Si": 25.8}}, "ground_state": {"method": "r²SCAN", "program": "our DFT code", "energy_above_hull_meV_per_atom": 138, "magnetic_order": "none"}, "run_times": {"this_property": ["Our DFT code, r²SCAN single point with Bader charges (9 atoms, 637 k-points): 15 s on 4 vCPUs (AMD EPYC)."]}}